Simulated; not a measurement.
{"formula": "BaZnSi", "space_group": "P-6m2", "property": "plasma frequency and Fermi velocity", "method": {"name": "r²SCAN", "program": "The DFT code and BoltzTraP2 26.3.1", "known_error": "In our tests on 28 metals, its plasma frequencies missed the measured ones by 13% in the median and were mostly too high, most of all in the magnets Fe and FeSn, at 1.7 and 2.6 times the measured."}, "notes": ["BoltzTraP2 interpolated the bands from 480 irreducible k-points. The sums over the Fermi surface are at 300 K, without spin–orbit coupling. The plasma frequency is Drude's, unscreened. All electrons are taken to have one mean free path λ, which isn't calculated. Correlations that make electrons heavier are left out."], "caution": "Some of these results are doubtful; see the notes after them.", "structure": {"cell": {"a": 4.337, "c": 4.923}, "sites": [["Ba", "1a", 0, 0, 0], ["Zn", "1d", "1/3", "2/3", 0.5], ["Si", "1f", "2/3", "1/3", 0.5]], "relaxed_in": "r²SCAN", "starting_structure": "a calculated one from the Alexandria database"}, "values": {"plasma_frequency_eV": 1.3, "rms_fermi_velocity_1e5_m_per_s": 2.51, "resistivity_times_mean_free_path_1e-16_ohm_m2": 103, "lowest_plasma_frequency_eV": 0.76, "highest_plasma_frequency_eV": 1.49, "resistivity_times_mean_free_path_along_best_axis_1e-16_ohm_m2": 89.0, "resistivity_times_mean_free_path_along_worst_axis_1e-16_ohm_m2": 152}, "ground_state": {"method": "r²SCAN", "program": "dft", "energy_above_hull_meV_per_atom": 0, "magnetic_order": "none"}, "notes_on_the_results": {"notes": ["The plasma frequency is 1.49 eV in the ab plane and 0.76 along c, with a root mean square of 1.30. On their own k-mesh, these sums have 0.27 states per eV and atom at the Fermi level.", "The resistivity times λ is 89.0 × 10⁻¹⁶ Ω m² in the ab plane and 152 along c, with a harmonic mean of 103.", "In this method it has few carriers, whose number rests on a slight overlap of the bands, so these figures are only rough."]}, "run_times": {"this_property": ["r²SCAN single point with band energies, 5 runs (3 atoms, 648 k-points): from 8 s (bands at 320 k-points) to 11 s (bands at 480 k-points) on 4 vCPUs (AMD EPYC), summing to 50 s.", "BoltzTraP2, band interpolation and Boltzmann transport, 3 runs (3 atoms, 3 bands): from 4 s (96 irreducible k-points) to 6 s (189 irreducible k-points) on 4 vCPUs (Intel Xeon), summing to 15 s.", "Together these used 4.3 vCPU-minutes."]}}